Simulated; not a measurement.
{"material": "amorphous Si₀.₆Hf₀.₄O₁.₄₅N₀.₃₆ on monolayer WS₂", "family": "amorphous insulators on monolayer channels", "design": {"channel": "WS2", "host": "Si", "guest": "Hf", "share": 0.4, "nitrogen": 0.2}, "what": "one periodic stack of amorphous Si₀.₆Hf₀.₄O₁.₄₅N₀.₃₆ and monolayer WS₂, with two interfaces", "formula": "Hf17W12H8N16O66S24Si26", "method": "A stack is periodic, with one perfect trigonal prismatic sheet of 12 formula units between the two faces of a film of the insulator. The film was melted and quenched alone by the learned potential PET-MAD, with every mass set to 25 u, and four hydrogens on each face, which extra anions balance (two H₂O in an oxide). Restraints kept it within 21 Å, the anions apart, and each hydrogen on an anion near its face. That potential, with D3's dispersion, laid the sheet on the film and set the stack's height. Then r²SCAN+rVV10 relaxed its atoms for up to about eight steps at Γ, and r²SCAN at one other k-point lined up the sheet and the film's middle by the potentials at their atoms. The insulator's edges are medians over 6 cells of the glass alone, which PET-MAD quenched and r²SCAN relaxed. They are from PBE0 with 1/ε∞ of exact exchange, in one snapshot of PET-MAD's zero-point and 300 K vibrations. The sheet is cut from the 2H crystal, as r²SCAN+rVV10 relaxes that. Its edges are the free sheet's in HSE06, each moved as spin–orbit coupling moves r²SCAN's. The code is our DFT code, but for the crystal, the spin–orbit shifts and the glass's ε∞, which are VASP's.", "check_against_measurements": {"summary": "This method failed its check, against 20 barriers for holes by photoemission on MoS₂ and WS₂ of one or more layers. A change of insulator was 1.31 eV off (root mean square), where 0.5 was allowed and predicting no change gives 1.28. The values were 1.0 eV off, and the worst, one each of TiO₂ and ZnO, 2.5 eV. Three changes of channel on silica were 0.95 eV off, against 0.57. Six conduction edges by internal photoemission were from 0.4 eV too low to 1.4 eV too high. These figures are from before hydrogen was tethered to the anions in the melt. The channel's gap, which the barrier for electrons subtracts, is unchecked, as are the density, the permittivity and the bonds.", "properties": {}}, "caveats": ["The barriers rest on the dipoles of the film's faces, which the potential and the assumed amount of hydrogen set, and the standard errors leave that out. The potential feels no long-range field, and nothing keeps a film unpolarised. So a stack's barriers are for the film's middle, between faces whose own can differ by 2 eV. An insulator that is grown on a sheet may meet it quite differently, and its screening of the sheet's gap isn't included.", "A stack has a gap if r²SCAN gives it over 0.3 eV at its one k-point. The others are averaged in, and the mean is unsound if they are the majority.", "By our own rule, a cell is partly crystallised if its cations' strongest Bragg peak is over half a perfect crystal's. Glassy ones have 0.15 to 0.4 of it, and some lie between.", "The hybrid's gaps of these glasses can miss those of real films by about 2 eV either way. Silica's is 9.9 eV against a measured 8.9 (Afanas'ev and Stesmans, 2000).", "The quick quench leaves defects in some films, such as molecules of water, or silicon with under four anions."], "against_photoemission": "This very pair wasn't compared. In the check's SiO₂ on monolayer WS₂, the barrier for holes is 0.97 eV above one group's measured value. In the check's SiO₂ on multilayer WS₂, the insulator's conduction edge over the channel's valence edge is 0.59 eV above one group's measured value, and the barrier for holes is 0.85 eV above one group's measured value. Nitrogen moves the valence edge, and this design may miss by another amount.", "this_stack": {"electron_barrier_ev": 1.377, "hole_barrier_ev": 2.839, "r2scan_gap_at_one_k_point_ev": 2.366}, "mean_of_all_stacks": {"electron_barrier_ev": 1.906, "hole_barrier_ev": 2.307, "percent_with_a_gap": 93.75}, "partly_crystallised": false, "strongest_bragg_peak_of_the_cations": 0.195, "closest_pair_across_without_hydrogen": {"atoms": "S–O", "angstrom": 3.04}, "hydrogens_on_no_anion": 0, "oxygens_with_two_or_more_hydrogens": 0, "silicons_with_under_four_anions": 2, "quench_ps": 13.8, "structure_from_learned_potential": {"lattice_angstrom": [[10.97, 0.0, 0.0], [-5.485, 9.5, 0.0], [0.0, 0.0, 26.399]], "sites_fractional": [["W", 0.152, 0.6617, 0.055], ["S", 0.8189, 0.3287, 0.9957], ["S", 0.8189, 0.3293, 0.1139], ["W", 0.3195, 0.996, 0.0546], ["S", 0.9863, 0.6615, 0.9953], ["S", 0.9854, 0.6628, 0.1138], ["W", 0.1518, 0.1613, 0.0538], ["S", 0.8193, 0.8287, 0.995], ["S", 0.819, 0.8281, 0.1119], ["W", 0.3184, 0.4956, 0.0542], ["S", 0.9857, 0.1628, 0.9948], ["S", 0.9863, 0.1617, 0.1133], ["W", 0.4858, 0.829, 0.0549], ["S", 0.1511, 0.4957, 0.9956], ["S", 0.1527, 0.4953, 0.114], ["W", 0.4859, 0.3284, 0.0542], ["S", 0.1537, 0.9954, 0.9948], ["S", 0.1526, 0.9961, 0.1133], ["W", 0.6517, 0.6608, 0.0541], ["S", 0.3194, 0.3282, 0.995], ["S", 0.3176, 0.328, 0.1124], ["W", 0.8191, 0.9961, 0.0539], ["S", 0.4867, 0.6639, 0.9955], ["S", 0.4859, 0.6612, 0.1136], ["W", 0.6522, 0.1622, 0.0549], ["S", 0.3189, 0.829, 0.9961], ["S", 0.3192, 0.8296, 0.1141], ["W", 0.819, 0.4957, 0.0546], ["S", 0.4862, 0.162, 0.9953], ["S", 0.4852, 0.1629, 0.114], ["W", 0.9871, 0.8287, 0.054], ["S", 0.6524, 0.495, 0.995], ["S", 0.651, 0.495, 0.1133], ["W", 0.9857, 0.3292, 0.0548], ["S", 0.6518, 0.9956, 0.9954], ["S", 0.6535, 0.9956, 0.1137], ["O", 0.9852, 0.2201, 0.4022], ["O", 0.6115, 0.1733, 0.5135], ["O", 0.6591, 0.5819, 0.6639], ["Hf", 0.8084, 0.0065, 0.7153], ["O", 0.6013, 0.807, 0.7244], ["Hf", 0.6479, 0.1739, 0.769], ["O", 0.0399, 0.473, 0.7707], ["O", 0.7156, 0.8283, 0.4826], ["O", 0.3215, 0.2, 0.5475], ["Hf", 0.4305, 0.2426, 0.6179], ["N", 0.5618, 0.7183, 0.3993], ["O", 0.339, 0.0334, 0.8847], ["N", 0.8648, 0.5546, 0.3088], ["O", 0.3873, 0.2527, 0.6876], ["O", 0.3023, 0.9158, 0.6815], ["O", 0.2691, 0.6189, 0.7083], ["Si", 0.9695, 0.2332, 0.3412], ["O", 0.1543, 0.7325, 0.3408], ["Si", 0.995, 0.6237, 0.6193], ["Si", 0.8608, 0.8516, 0.4622], ["Hf", 0.2972, 0.856, 0.3888], ["Si", 0.3922, 0.6056, 0.3884], ["Hf", 0.7728, 0.5462, 0.7129], ["O", 0.337, 0.235, 0.3138], ["Si", 0.6227, 0.4063, 0.4427], ["N", 0.307, 0.5732, 0.8045], ["O", 0.1819, 0.9343, 0.5232], ["Si", 0.6896, 0.214, 0.6602], ["O", 0.1219, 0.8376, 0.4267], ["O", 0.0951, 0.9591, 0.7058], ["Si", 0.7193, 0.5585, 0.2862], ["Si", 0.175, 0.0491, 0.5588], ["N", 0.7746, 0.4727, 0.4728], ["N", 0.0653, 0.3144, 0.841], ["O", 0.6331, 0.0613, 0.6933], ["Hf", 0.9867, 0.025, 0.2756], ["N", 0.1279, 0.3553, 0.6634], ["O", 0.4749, 0.8367, 0.6278], ["O", 0.6302, 0.9554, 0.5466], ["O", 0.4267, 0.0063, 0.3481], ["N", 0.862, 0.542, 0.5804], ["Si", 0.2031, 0.6092, 0.7672], ["O", 0.9261, 0.7763, 0.4975], ["O", 0.1354, 0.9342, 0.8009], ["Hf", 0.5268, 0.6418, 0.77], ["O", 0.7937, 0.2866, 0.8237], ["N", 0.4151, 0.7101, 0.5276], ["O", 0.898, 0.0452, 0.6511], ["O", 0.3878, 0.3455, 0.218], ["O", 0.3163, 0.326, 0.8168], ["O", 0.3318, 0.6967, 0.4167], ["Hf", 0.9678, 0.3754, 0.6929], ["O", 0.9492, 0.5548, 0.6779], ["Hf", 0.9802, 0.73, 0.3524], ["O", 0.7173, 0.6845, 0.3215], ["O", 0.1906, 0.1657, 0.3924], ["O", 0.1775, 0.2761, 0.4751], ["Si", 0.0843, 0.7987, 0.4868], ["Hf", 0.5272, 0.2097, 0.3231], ["O", 0.6091, 0.5082, 0.7668], ["O", 0.4683, 0.1742, 0.7912], ["O", 0.9802, 0.0129, 0.4554], ["O", 0.2258, 0.761, 0.7719], ["O", 0.9079, 0.7149, 0.7508], ["O", 0.5854, 0.4092, 0.294], ["O", 0.4378, 0.9549, 0.4521], ["Hf", 0.4417, 0.8644, 0.7], ["O", 0.9732, 0.3795, 0.3315], ["Si", 0.2522, 0.2882, 0.3486], ["O", 0.6901, 0.0613, 0.4569], ["O", 0.1427, 0.6219, 0.6101], ["O", 0.9211, 0.4039, 0.2368], ["Si", 0.5561, 0.5823, 0.6203], ["O", 0.7176, 0.2601, 0.3051], ["Si", 0.7188, 0.1099, 0.5193], ["Hf", 0.2019, 0.5943, 0.5442], ["Si", 0.8815, 0.5488, 0.5186], ["Si", 0.5324, 0.8057, 0.5761], ["N", 0.3563, 0.8037, 0.8686], ["Si", 0.3967, 0.6776, 0.8595], ["Si", 0.8665, 0.402, 0.2947], ["O", 0.4958, 0.9636, 0.773], ["O", 0.4056, 0.5632, 0.6393], ["Si", 0.942, 0.3107, 0.8009], ["Si", 0.6757, 0.6653, 0.3809], ["O", 0.8636, 0.0867, 0.3141], ["Hf", 0.4289, 0.3153, 0.7591], ["O", 0.1649, 0.105, 0.2359], ["Si", 0.329, 0.2002, 0.2501], ["O", 0.0479, 0.7905, 0.6295], ["O", 0.9027, 0.9448, 0.7635], ["N", 0.318, 0.4502, 0.369], ["O", 0.6248, 0.729, 0.5899], ["O", 0.236, 0.0439, 0.6168], ["O", 0.7279, 0.6115, 0.228], ["Si", 0.0798, 0.168, 0.4324], ["Hf", 0.9913, 0.2088, 0.601], ["O", 0.3735, 0.4653, 0.728], ["N", 0.6996, 0.3241, 0.7113], ["Hf", 0.3397, 0.3781, 0.5181], ["Si", 0.0125, 0.8853, 0.7592], ["Si", 0.5672, 0.1229, 0.4531], ["Si", 0.2849, 0.4839, 0.6813], ["N", 0.0674, 0.6422, 0.5038], ["N", 0.8764, 0.2037, 0.7484], ["N", 0.8475, 0.2621, 0.6366], ["O", 0.5563, 0.7239, 0.8377], ["O", 0.4319, 0.1367, 0.254], ["O", 0.4955, 0.4376, 0.5862], ["O", 0.1823, 0.408, 0.5565], ["N", 0.5637, 0.2413, 0.415], ["Si", 0.2468, 0.4145, 0.8399], ["Hf", 0.3219, 0.9416, 0.8186], ["O", 0.1132, 0.2472, 0.3129], ["Si", 0.1667, 0.9195, 0.6615], ["O", 0.4943, 0.4138, 0.4752], ["O", 0.05, 0.0789, 0.5648], ["O", 0.8751, 0.195, 0.5386], ["O", 0.0151, 0.8954, 0.3167], ["O", 0.8347, 0.7705, 0.4065], ["O", 0.6342, 0.5077, 0.3947], ["N", 0.3275, 0.5185, 0.8914], ["O", 0.5701, 0.1873, 0.6194], ["Hf", 0.5397, 0.8291, 0.4637], ["O", 0.8508, 0.9068, 0.2242], ["H", 0.856, 0.9181, 0.188], ["H", 0.4835, 0.4126, 0.2276], ["H", 0.768, 0.7131, 0.2244], ["H", 0.8564, 0.3829, 0.2091], ["H", 0.3592, 0.8357, 0.905], ["H", 0.3483, 0.4934, 0.9256], ["H", 0.3202, 0.1096, 0.8882], ["H", 0.0274, 0.2361, 0.8672]]}, "structure_after_r2scan": {"lattice_angstrom": [[10.97, 0.0, 0.0], [-5.485, 9.5, 0.0], [0.0, 0.0, 26.399]], "sites_fractional": [["W", 0.0813, 0.6629, 0.0542], ["S", 0.7482, 0.3298, 0.9947], ["S", 0.7477, 0.3302, 0.1136], ["W", 0.2479, 0.9967, 0.0541], ["S", 0.915, 0.663, 0.9946], ["S", 0.9147, 0.6635, 0.1136], ["W", 0.0808, 0.1624, 0.0543], ["S", 0.7479, 0.8298, 0.9942], ["S", 0.7464, 0.8286, 0.1126], ["W", 0.2473, 0.4963, 0.0542], ["S", 0.9148, 0.1635, 0.9947], ["S", 0.914, 0.1624, 0.1137], ["W", 0.4148, 0.8307, 0.0543], ["S", 0.0811, 0.4963, 0.9947], ["S", 0.0813, 0.4965, 0.1139], ["W", 0.4146, 0.3296, 0.0546], ["S", 0.0815, 0.9965, 0.9945], ["S", 0.0808, 0.9956, 0.1135], ["W", 0.5808, 0.6627, 0.0536], ["S", 0.2474, 0.3287, 0.9953], ["S", 0.2476, 0.3295, 0.1139], ["W", 0.7474, 0.9964, 0.0538], ["S", 0.4142, 0.6644, 0.9949], ["S", 0.4147, 0.6632, 0.1135], ["W", 0.5811, 0.1633, 0.0542], ["S", 0.2478, 0.8299, 0.9948], ["S", 0.2479, 0.8301, 0.1138], ["W", 0.748, 0.4967, 0.054], ["S", 0.4146, 0.1638, 0.9949], ["S", 0.4143, 0.1628, 0.1139], ["W", 0.9146, 0.8297, 0.0538], ["S", 0.5808, 0.4956, 0.9945], ["S", 0.5814, 0.497, 0.1134], ["W", 0.9148, 0.3301, 0.0543], ["S", 0.5809, 0.997, 0.9945], ["S", 0.5815, 0.9969, 0.1136], ["O", 0.0024, 0.2264, 0.3912], ["O", 0.587, 0.1559, 0.5208], ["O", 0.6715, 0.584, 0.6628], ["Hf", 0.8311, 0.009, 0.7186], ["O", 0.6259, 0.8102, 0.724], ["Hf", 0.6807, 0.1848, 0.7723], ["O", 0.067, 0.4814, 0.7759], ["O", 0.7327, 0.851, 0.4838], ["O", 0.3268, 0.2017, 0.5416], ["Hf", 0.4647, 0.2389, 0.6066], ["N", 0.5736, 0.7127, 0.4057], ["O", 0.3769, 0.0333, 0.8811], ["N", 0.8882, 0.5664, 0.3139], ["O", 0.4244, 0.2628, 0.6751], ["O", 0.3535, 0.9568, 0.6839], ["O", 0.2465, 0.5602, 0.7035], ["Si", 0.0, 0.2454, 0.3295], ["O", 0.176, 0.7644, 0.3358], ["Si", 0.027, 0.6256, 0.6264], ["Si", 0.8786, 0.8744, 0.4632], ["Hf", 0.3103, 0.85, 0.3894], ["Si", 0.4082, 0.5999, 0.3893], ["Hf", 0.7995, 0.552, 0.7065], ["O", 0.3621, 0.2253, 0.3153], ["Si", 0.6287, 0.4062, 0.4501], ["N", 0.3381, 0.5651, 0.7991], ["O", 0.1941, 0.9307, 0.5212], ["Si", 0.7199, 0.2269, 0.6635], ["O", 0.1253, 0.8202, 0.4274], ["O", 0.1317, 0.9799, 0.7037], ["Si", 0.7351, 0.5587, 0.2931], ["Si", 0.1891, 0.0477, 0.5565], ["N", 0.7598, 0.4526, 0.4905], ["N", 0.0993, 0.3098, 0.8386], ["O", 0.6624, 0.0726, 0.6963], ["Hf", 0.0205, 0.0359, 0.2665], ["N", 0.1472, 0.3174, 0.6616], ["O", 0.4774, 0.8197, 0.632], ["O", 0.6082, 0.9363, 0.5472], ["O", 0.4628, 0.0042, 0.3569], ["N", 0.8791, 0.5523, 0.5929], ["Si", 0.2331, 0.6007, 0.7629], ["O", 0.9367, 0.7918, 0.4977], ["O", 0.1645, 0.9144, 0.7951], ["Hf", 0.5579, 0.639, 0.7663], ["O", 0.8255, 0.2923, 0.8274], ["N", 0.413, 0.6853, 0.5285], ["O", 0.8985, 0.0303, 0.6519], ["O", 0.4297, 0.336, 0.2173], ["O", 0.3536, 0.324, 0.8068], ["O", 0.337, 0.6863, 0.4144], ["Hf", 0.0162, 0.3779, 0.6957], ["O", 0.9842, 0.5536, 0.6839], ["Hf", 0.9993, 0.7497, 0.3533], ["O", 0.726, 0.682, 0.3264], ["O", 0.2098, 0.173, 0.3923], ["O", 0.1899, 0.3054, 0.4689], ["Si", 0.0841, 0.7919, 0.488], ["Hf", 0.5564, 0.208, 0.3316], ["O", 0.6461, 0.5135, 0.7637], ["O", 0.4904, 0.1715, 0.7872], ["O", 0.9982, 0.0364, 0.4558], ["O", 0.298, 0.7669, 0.7577], ["O", 0.9327, 0.727, 0.7418], ["O", 0.6107, 0.4049, 0.3029], ["O", 0.4308, 0.9431, 0.4571], ["Hf", 0.4746, 0.8809, 0.7035], ["O", 0.0188, 0.398, 0.317], ["Si", 0.2783, 0.2874, 0.346], ["O", 0.6838, 0.0634, 0.4624], ["O", 0.1609, 0.6072, 0.6104], ["O", 0.878, 0.3924, 0.2366], ["Si", 0.5708, 0.575, 0.617], ["O", 0.7558, 0.2737, 0.3255], ["Si", 0.7015, 0.0989, 0.5258], ["Hf", 0.1977, 0.5757, 0.5423], ["Si", 0.8813, 0.541, 0.5306], ["Si", 0.5263, 0.7866, 0.5786], ["N", 0.3648, 0.784, 0.8637], ["Si", 0.4215, 0.6686, 0.8553], ["Si", 0.8843, 0.412, 0.2981], ["O", 0.542, 0.9748, 0.7786], ["O", 0.4122, 0.5439, 0.6325], ["Si", 0.9725, 0.3166, 0.8036], ["Si", 0.6958, 0.671, 0.3868], ["O", 0.8955, 0.1065, 0.2981], ["Hf", 0.4734, 0.3177, 0.748], ["O", 0.2079, 0.0974, 0.235], ["Si", 0.3701, 0.1943, 0.2517], ["O", 0.0953, 0.7941, 0.636], ["O", 0.94, 0.9575, 0.7642], ["N", 0.3464, 0.4524, 0.3635], ["O", 0.6329, 0.7242, 0.5881], ["O", 0.2649, 0.0459, 0.6117], ["O", 0.7332, 0.598, 0.2333], ["Si", 0.0959, 0.1857, 0.4279], ["Hf", 0.9971, 0.1949, 0.6023], ["O", 0.4108, 0.4656, 0.7217], ["N", 0.7084, 0.328, 0.7131], ["Hf", 0.344, 0.3844, 0.5179], ["Si", 0.0435, 0.8923, 0.7549], ["Si", 0.5555, 0.1142, 0.4586], ["Si", 0.3021, 0.4553, 0.6769], ["N", 0.0596, 0.6345, 0.5091], ["N", 0.9053, 0.2126, 0.7503], ["N", 0.8805, 0.2751, 0.642], ["O", 0.5824, 0.7258, 0.8333], ["O", 0.4759, 0.1354, 0.2606], ["O", 0.523, 0.4366, 0.5808], ["O", 0.1715, 0.3884, 0.5572], ["N", 0.5623, 0.2407, 0.4219], ["Si", 0.2816, 0.4048, 0.8338], ["Hf", 0.3559, 0.942, 0.8165], ["O", 0.1456, 0.2488, 0.3072], ["Si", 0.2095, 0.9387, 0.6618], ["O", 0.4959, 0.4233, 0.4734], ["O", 0.0582, 0.0667, 0.5653], ["O", 0.8564, 0.1762, 0.5461], ["O", 0.0198, 0.9063, 0.3151], ["O", 0.8541, 0.794, 0.4074], ["O", 0.6779, 0.5234, 0.404], ["N", 0.3626, 0.509, 0.8855], ["O", 0.6074, 0.1902, 0.6189], ["Hf", 0.5447, 0.8261, 0.4675], ["O", 0.8826, 0.907, 0.2168], ["H", 0.7961, 0.9027, 0.2068], ["H", 0.5257, 0.409, 0.2243], ["H", 0.7864, 0.6972, 0.2243], ["H", 0.8245, 0.4232, 0.2169], ["H", 0.3522, 0.8056, 0.9001], ["H", 0.3714, 0.484, 0.9214], ["H", 0.3818, 0.1198, 0.8909], ["H", 0.0627, 0.2343, 0.8659]]}, "definitions": "The barrier for holes is the channel's valence edge less the insulator's, and that for electrons is the insulator's conduction edge less the channel's. By our own rule, the glass's valence edge passes over one filled level for every 20 anions, which in oxides usually puts it 0.2 to 0.7 eV under the highest, and with nitrogen can put it further. Its conduction edge passes over up to as many empty levels that are spread over fewer than ten atoms.", "run_times": ["r²SCAN and HSE06 on the channel in our DFT code, 2 runs (3 to 12 atoms): 22 to 28 s each on 16 vCPUs (AMD EPYC, Intel Xeon).", "melt, quench and vibrations of the glass with PET-MAD, 6 runs (113 atoms): 1,573 to 2,464 s each on 4 vCPUs (AMD EPYC, Intel Xeon).", "r²SCAN relaxation of the glass in our DFT code, 6 runs (113 atoms): 252 to 396 s each on 16 vCPUs (AMD EPYC).", "levels of the glass in our DFT code, once with HSE06 and twice with dielectric-dependent PBE0, 6 runs (113 atoms): 564 to 727 s each on 16 vCPUs (AMD EPYC, Intel Xeon).", "melt and quench of the film with PET-MAD, 16 runs (133 atoms): 2,089 to 2,672 s each on 4 vCPUs (AMD EPYC).", "relaxation of the sheet on the film with PET-MAD and D3, 16 runs (169 atoms): 329 to 897 s each on 4 vCPUs (AMD EPYC).", "r²SCAN+rVV10 relaxation of the stack in our DFT code, 16 runs (169 atoms): 70 to 171 s each on 16 vCPUs (AMD EPYC, Intel Xeon)."]}